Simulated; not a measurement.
{"formula": "Sr2Pb", "space_group": "Pnma", "property": "relaxed structure and formation energy", "method": {"name": "r²SCAN", "program": "our DFT code", "known_error": "On alloys and other crystals with few anions or none in our tests, it missed measured formation enthalpies by 0.05 eV per atom and volumes by 1.5% on average. Its competing phases and elements may have used one too. Put on one zero, their energies agreed within 0.13 meV per atom in nine of ten, but about one magnetic run in fifty ended in another state."}, "notes": ["A learned potential took the relaxation's first steps, and DFT finished it. No distortion of lower symmetry was looked for, except any that an order of spins or orbitals brings, so the crystal may be unstable against one.", "The values with spin–orbit coupling rest on a further run, with no atom moved. All the others leave it out. In our tests on six compounds, our DFT code and VASP differed by 0.01 eV per atom on average in the coupling's effect on the formation energy.", "The hull is built from a list of measured and predicted phases of these elements, in the same method. Most of those were relaxed by a learned potential and then loosely by DFT, which in a few left the potential's cell as it was.", "Without spin–orbit coupling, which lowers free atoms of Tl, Pb, Bi and Po, the cohesive energy is too high.", "A label such as Sr1 counts that element's sites, in the structure's order.", "The formation energy is relative to fcc Sr (ferromagnetic in r²SCAN, unlike the real metal; the moments lower it by about 8 meV per atom) and fcc Pb.", "Its two gaps alone don't show whether spin–orbit coupling has inverted the bands.", "Without spin–orbit coupling, the gap in r²SCAN of a compound of Pb, Bi or Po can be far wider than the real one, as it is in PbTe and Bi₂Te₃.", "With spin–orbit coupling a gap in r²SCAN is usually too narrow, unless the bands are inverted, so it needn't be nearer the real one than the gap without."], "caution": "Some of these results are doubtful; see the notes after them.", "structure": {"cell": {"a": 8.518, "b": 5.429, "c": 10.152}, "sites": [["Sr", "4c", 0.0198, 0.25, 0.1797], ["Sr", "4c", 0.1548, 0.25, 0.575], ["Pb", "4c", 0.2517, 0.25, 0.895]], "relaxed_in": "r²SCAN", "before_relaxation": {"source": "a measured one from the Crystallography Open Database", "space_group": "Pnma", "cell": {"a": 8.445, "b": 5.391, "c": 10.139}, "sites": [["Sr", "4c", 0.018, 0.25, 0.176], ["Sr", "4c", 0.153, 0.25, 0.577], ["Pb", "4c", 0.252, 0.25, 0.898]]}}, "values": {"formation_energy_eV_per_atom": -0.718, "energy_above_hull_meV_per_atom": 0, "cohesive_energy_eV_per_atom": 2.85, "band_gap_eV": 0.39, "gap_is_direct": true, "least_direct_gap_eV": 0.39, "density_g_per_cm3": 5.41, "volume_Å3_per_atom": 39.13, "magnetic_order": "none", "formation_energy_with_spin_orbit_eV_per_atom": -0.734, "band_gap_with_spin_orbit_eV": 0.26, "least_direct_gap_with_spin_orbit_eV": 0.26, "dimensions_of_bonding": 3, "is_polar": false, "nearest_neighbours_Å": {"Sr–Pb": 3.35}, "neighbours": {"Sr1": "5 Pb (1 at 3.50, 2 at 3.65 and 2 at 3.99 Å) and 10 Sr at 3.97 to 4.56 Å", "Sr2": "4 Pb (1 at 3.35, 2 at 3.37 and 1 at 3.45 Å) and 8 Sr at 3.97 to 4.17 Å", "Pb": "9 Sr at 3.35 to 3.99 Å"}, "lowest_mixture_of_other_formulas": [{"formula": "Sr5Pb3", "space_group": "I4/mcm", "share_of_atoms": 0.533, "formation_energy_eV_per_atom": -0.707, "structure_is_by_analogy": true}, {"formula": "Sr5Pb2", "space_group": "C2/c", "share_of_atoms": 0.467, "formation_energy_eV_per_atom": -0.565, "structure_is_from": "Alexandria"}], "energy_above_that_mixture_meV_per_atom": -77}, "measured": ["Measured at an unlisted temperature: a = 8.445 Å, b = 5.391 Å and c = 10.139 Å (Bruzzone and Franceschi, Journal of the Less-Common Metals 57, 201, 1978; COD 1523314). The relaxed volume is 1.7% larger. In the measured cell, the relaxed fractional coordinates put every atom within 0.04 Å of its measured place.", "The measured melting point is 1428 K, by thermal analysis (quoted by Zhang et al., Journal of Mining and Metallurgy, Section B: Metallurgy, 2017).", "Measured: volume 38.47 Å³/atom (diffraction)."], "notes_on_the_results": {"notes": ["With a gap as narrow as this crystal's, r²SCAN can put the wrong valley lowest, as it does in Ge.", "Another structure of this formula, one built by analogy with a form of Ca₂Pb, in space group Fm-3m, lies 23 meV per atom above the crystal.", "The relaxed crystal is itself among the listed phases, one from the Materials Project, and the Materials Project or the COD lists a sample in its space group.", "No moments survive from a start with parallel spins.", "The band gap is direct, at Γ."]}, "run_times": {"relaxation_and_ground_state": ["Our DFT code, r²SCAN single point, 4 runs (12 atoms): from 6 s (45 k-points, light settings) to 30 s (24 k-points, spin-polarised) on 4 vCPUs, summing to 52 s.", "Our DFT code, r²SCAN relaxation, 2 runs (12 atoms): 24 s (90 k-points, 2 steps) and 27 s (54 k-points, 5 steps) on 4 vCPUs (Intel Xeon).", "Our DFT code, r²SCAN single point with band energies (12 atoms, 54 k-points, bands at 84 k-points): 3 s on one H100 GPU.", "Our DFT code, r²SCAN single point with band energies, 2 runs (12 atoms, 54 k-points, bands at 4 k-points): 12 to 20 s each on 4 vCPUs (Intel Xeon).", "Our DFT code, r²SCAN+SOC single point with band energies (12 atoms, 45 k-points, bands at 13 k-points): 40 s on 4 vCPUs (Intel Xeon 6975P-C).", "Our DFT code, r²SCAN+SOC single point with band energies (12 atoms, 45 k-points, with a search for the band edges over many further k-points): 11 s on 16 vCPUs (AMD EPYC).", "Together these used 15 vCPU-minutes and 3 s of an H100."]}}